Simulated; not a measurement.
{"material": "amorphous Ga₀.₆Hf₀.₄O₁.₇ on AlGaAs₂", "family": "amorphous insulators on silicon, germanium and other cubic channels", "design": {"channel": "AlGaAs2", "host": "Ga", "guest": "Hf", "share": 0.4, "nitrogen": 0}, "what": "one cell of amorphous Ga₀.₆Hf₀.₄O₁.₇", "formula": "Ga24Hf16O68", "method": "Quenched from the melt with the learned potential PET-MAD, which also gave the vibrations, and relaxed with its cell in r²SCAN (our DFT code). The gap with vibrations is from one snapshot, so its difference from the gap at rest is noisy. A gap is at Γ. It passes over one filled level for every 20 anions, and up to as many empty ones that are spread over fewer than ten atoms. The optical permittivity is from r²SCAN in VASP.", "check_against_measurements": {"summary": "This method failed its check, against internal photoemission from one group on 12 channels and photoemission from seven groups on silicon. Between channels, a change in the insulator's conduction edge over the channel's valence edge was 0.68 eV off (root mean square), where 0.5 was allowed and predicting no change gives 0.70. A change of insulator was 0.69 eV off for electrons, against 0.64, and 0.87 for holes, against 0.92. Without silica, both were about twice as far off as predicting no change. Against internal photoemission, the conduction edges of insulators other than silica lay 0.5 eV too low on silicon, on average, and 0.5 eV too high on germanium. Barriers for holes were 0.7 eV too high on average, and Al₂O₃'s and HfO₂'s on silicon 0.9 to 2.3 eV too high. Nine of the alloy channels weren't compared, SiGe among them. The channel's gap, which the barrier for electrons subtracts, is unchecked, as are the density, the permittivity and the bonds.", "properties": {}}, "caveats": ["By our own rule, a cell is partly crystallised if its cations' strongest Bragg peak is over half a perfect crystal's. Glassy ones have 0.15 to 0.4 of it, and some lie between.", "The hybrid's gaps of these glasses can miss those of real films by about 2 eV either way. Silica's is 9.9 eV against a measured 8.9 (Afanas'ev and Stesmans, 2000)."], "quench_ps": 14.7, "partly_crystallised": false, "density_g_cm3": 6.386, "optical_permittivity_zz": 3.414, "gap_ev": {"r2scan": 3.556, "hse06": 4.678, "dielectric_dependent_pbe0": 5.845, "dielectric_dependent_pbe0_with_vibrations": 5.418}, "cations": {"Ga": {"anions_around": 4.333, "median_bond_angstrom": 1.888}, "Hf": {"anions_around": 5.875, "median_bond_angstrom": 2.095}}, "largest_force_left_ev_angstrom": 0.027, "structure_from_learned_potential": {"lattice_angstrom": [[11.38, 0.0, 0.0], [0.0, 11.38, 0.0], [0.0, 0.0, 11.38]], "sites_fractional": [["O", 0.8132, 0.2489, 0.9942], ["O", 0.9369, 0.3773, 0.1817], ["Ga", 0.5084, 0.7528, 0.2451], ["O", 0.7628, 0.1013, 0.6463], ["O", 0.0947, 0.5471, 0.3247], ["O", 0.6494, 0.9141, 0.5306], ["O", 0.165, 0.5308, 0.798], ["O", 0.1116, 0.4575, 0.0591], ["O", 0.5378, 0.7251, 0.4032], ["Ga", 0.7417, 0.9374, 0.6679], ["O", 0.7682, 0.7735, 0.0462], ["Hf", 0.3983, 0.7246, 0.5289], ["O", 0.8293, 0.2055, 0.385], ["Hf", 0.3303, 0.7403, 0.0275], ["O", 0.273, 0.1027, 0.4542], ["Hf", 0.9819, 0.3293, 0.009], ["O", 0.0302, 0.6642, 0.576], ["Hf", 0.6217, 0.4198, 0.5137], ["Hf", 0.8583, 0.6264, 0.966], ["O", 0.5162, 0.7654, 0.6472], ["O", 0.5131, 0.5683, 0.7931], ["O", 0.3595, 0.5686, 0.9789], ["Hf", 0.9802, 0.8097, 0.4962], ["Ga", 0.8587, 0.775, 0.1903], ["Hf", 0.5267, 0.9949, 0.1416], ["Ga", 0.4364, 0.4606, 0.7079], ["O", 0.3391, 0.3101, 0.0199], ["O", 0.9806, 0.8718, 0.132], ["Hf", 0.7049, 0.8118, 0.401], ["O", 0.5197, 0.4706, 0.3662], ["Ga", 0.0206, 0.0223, 0.6598], ["Ga", 0.0276, 0.5173, 0.1822], ["Hf", 0.2409, 0.1578, 0.0379], ["Ga", 0.0669, 0.446, 0.4599], ["Ga", 0.854, 0.2124, 0.5586], ["O", 0.4632, 0.1002, 0.2634], ["O", 0.1268, 0.2611, 0.9382], ["O", 0.6059, 0.9738, 0.977], ["O", 0.3217, 0.6416, 0.3737], ["Ga", 0.832, 0.5594, 0.5312], ["O", 0.3751, 0.9543, 0.7543], ["O", 0.2238, 0.8133, 0.915], ["Hf", 0.6582, 0.5258, 0.2524], ["Ga", 0.8149, 0.0965, 0.0608], ["O", 0.6168, 0.8817, 0.249], ["O", 0.2609, 0.7324, 0.6585], ["O", 0.1315, 0.8099, 0.3807], ["Ga", 0.6329, 0.6692, 0.7258], ["Ga", 0.1538, 0.6035, 0.6583], ["O", 0.9459, 0.1385, 0.1639], ["Ga", 0.211, 0.9505, 0.4429], ["O", 0.1355, 0.0115, 0.0504], ["O", 0.8997, 0.9136, 0.6214], ["Ga", 0.9462, 0.2521, 0.2854], ["O", 0.508, 0.3353, 0.6285], ["O", 0.4272, 0.5398, 0.566], ["O", 0.7162, 0.8126, 0.7752], ["O", 0.2032, 0.487, 0.5374], ["Hf", 0.5568, 0.5783, 0.9733], ["Ga", 0.1854, 0.6876, 0.2974], ["O", 0.7296, 0.3083, 0.6037], ["O", 0.514, 0.7526, 0.9569], ["O", 0.6868, 0.5549, 0.6178], ["O", 0.7487, 0.4813, 0.4028], ["O", 0.5743, 0.3913, 0.9609], ["O", 0.3234, 0.3076, 0.3814], ["Ga", 0.4894, 0.9382, 0.6207], ["Ga", 0.4834, 0.0225, 0.8679], ["O", 0.0678, 0.2988, 0.3824], ["O", 0.1016, 0.039, 0.3361], ["O", 0.7039, 0.6214, 0.875], ["O", 0.5218, 0.6145, 0.1615], ["O", 0.3498, 0.373, 0.8061], ["Ga", 0.6903, 0.2116, 0.2926], ["O", 0.2135, 0.6926, 0.144], ["Ga", 0.0475, 0.0058, 0.1911], ["Ga", 0.2368, 0.8667, 0.76], ["O", 0.6884, 0.1015, 0.1675], ["Ga", 0.1845, 0.1907, 0.3502], ["O", 0.0986, 0.9622, 0.792], ["Ga", 0.6664, 0.8288, 0.9326], ["O", 0.4096, 0.8489, 0.1561], ["O", 0.8729, 0.8561, 0.3433], ["O", 0.9323, 0.6341, 0.1346], ["O", 0.5923, 0.0018, 0.7387], ["Hf", 0.0239, 0.8977, 0.9494], ["O", 0.8829, 0.0029, 0.952], ["O", 0.5268, 0.1829, 0.8343], ["Hf", 0.3497, 0.4748, 0.4215], ["O", 0.491, 0.0978, 0.5655], ["O", 0.6782, 0.3455, 0.2026], ["O", 0.9353, 0.4399, 0.5443], ["O", 0.9982, 0.1692, 0.6075], ["Hf", 0.2354, 0.4485, 0.9303], ["O", 0.7151, 0.5244, 0.0749], ["O", 0.594, 0.2526, 0.4154], ["Ga", 0.4538, 0.299, 0.912], ["O", 0.1987, 0.2018, 0.1919], ["O", 0.1133, 0.9241, 0.5676], ["Ga", 0.7101, 0.3617, 0.0439], ["O", 0.3974, 0.0627, 0.0091], ["O", 0.8173, 0.7168, 0.5087], ["O", 0.3652, 0.8922, 0.4951], ["Hf", 0.4345, 0.1703, 0.4146], ["O", 0.9091, 0.4591, 0.9304], ["O", 0.9684, 0.7411, 0.9006], ["Hf", 0.605, 0.1807, 0.6712], ["O", 0.7388, 0.6803, 0.2719]]}, "structure_after_r2scan": {"lattice_angstrom": [[11.311, 0.103, -0.072], [0.103, 11.525, -0.092], [-0.072, -0.092, 11.206]], "sites_fractional": [["O", 0.8079, 0.2463, 0.9921], ["O", 0.9367, 0.3721, 0.1785], ["Ga", 0.5103, 0.7563, 0.243], ["O", 0.7632, 0.1013, 0.6464], ["O", 0.1056, 0.5416, 0.3215], ["O", 0.6501, 0.9136, 0.5323], ["O", 0.1632, 0.5426, 0.8019], ["O", 0.1126, 0.4451, 0.0546], ["O", 0.5422, 0.7236, 0.4016], ["Ga", 0.7433, 0.9387, 0.6728], ["O", 0.7694, 0.7662, 0.0467], ["Hf", 0.4005, 0.7249, 0.5273], ["O", 0.8293, 0.2073, 0.3862], ["Hf", 0.3325, 0.7474, 0.0251], ["O", 0.2752, 0.1049, 0.4583], ["Hf", 0.9762, 0.3258, 0.9993], ["O", 0.0351, 0.6667, 0.5738], ["Hf", 0.6213, 0.4217, 0.5153], ["Hf", 0.8644, 0.6233, 0.9606], ["O", 0.5179, 0.7679, 0.6481], ["O", 0.5116, 0.5711, 0.7902], ["O", 0.3641, 0.5755, 0.9808], ["Hf", 0.983, 0.8112, 0.4996], ["Ga", 0.8618, 0.7689, 0.1908], ["Hf", 0.5248, 0.9968, 0.1436], ["Ga", 0.4344, 0.4631, 0.7048], ["O", 0.3215, 0.3072, 0.0115], ["O", 0.9819, 0.8649, 0.1344], ["Hf", 0.7069, 0.8102, 0.4019], ["O", 0.5193, 0.469, 0.3608], ["Ga", 0.0209, 0.0258, 0.6652], ["Ga", 0.0294, 0.5069, 0.1805], ["Hf", 0.2304, 0.1513, 0.0364], ["Ga", 0.0713, 0.4465, 0.4621], ["Ga", 0.8524, 0.2109, 0.5602], ["O", 0.4599, 0.1024, 0.2658], ["O", 0.1032, 0.2284, 0.9355], ["O", 0.6058, 0.974, 0.9791], ["O", 0.3227, 0.6445, 0.3697], ["Ga", 0.8333, 0.562, 0.5328], ["O", 0.3745, 0.9567, 0.7507], ["O", 0.2247, 0.8145, 0.9083], ["Hf", 0.6597, 0.5261, 0.2522], ["Ga", 0.812, 0.0952, 0.0598], ["O", 0.6189, 0.8818, 0.248], ["O", 0.2651, 0.733, 0.6558], ["O", 0.131, 0.8108, 0.3821], ["Ga", 0.6333, 0.6717, 0.7257], ["Ga", 0.1591, 0.6077, 0.6581], ["O", 0.9396, 0.1296, 0.1696], ["Ga", 0.2129, 0.9537, 0.446], ["O", 0.1374, 0.0014, 0.059], ["O", 0.9029, 0.9155, 0.6264], ["Ga", 0.9457, 0.2505, 0.2845], ["O", 0.5061, 0.3355, 0.6273], ["O", 0.4339, 0.5395, 0.5597], ["O", 0.7179, 0.8134, 0.7772], ["O", 0.2094, 0.4893, 0.5399], ["Hf", 0.5608, 0.5802, 0.971], ["Ga", 0.1833, 0.6893, 0.2932], ["O", 0.7297, 0.3093, 0.6082], ["O", 0.516, 0.7542, 0.9575], ["O", 0.689, 0.5566, 0.6185], ["O", 0.7495, 0.4803, 0.4046], ["O", 0.5632, 0.3937, 0.9638], ["O", 0.319, 0.3114, 0.3824], ["Ga", 0.4914, 0.94, 0.6182], ["Ga", 0.4824, 0.0247, 0.8674], ["O", 0.0659, 0.2994, 0.3861], ["O", 0.1019, 0.0387, 0.3416], ["O", 0.7066, 0.6194, 0.8717], ["O", 0.5251, 0.618, 0.1603], ["O", 0.3455, 0.3819, 0.8039], ["Ga", 0.6888, 0.2133, 0.293], ["O", 0.2141, 0.6956, 0.1381], ["Ga", 0.044, 0.9991, 0.1964], ["Ga", 0.2344, 0.8727, 0.7522], ["O", 0.684, 0.103, 0.1673], ["Ga", 0.1833, 0.1902, 0.3532], ["O", 0.0975, 0.9676, 0.7994], ["Ga", 0.6681, 0.8303, 0.9355], ["O", 0.4076, 0.8534, 0.1583], ["O", 0.8751, 0.8538, 0.346], ["O", 0.9386, 0.6282, 0.1328], ["O", 0.5943, 0.0051, 0.7403], ["Hf", 0.0241, 0.8934, 0.9509], ["O", 0.8784, 0.9959, 0.9528], ["O", 0.5218, 0.1842, 0.836], ["Hf", 0.3487, 0.4782, 0.4127], ["O", 0.4932, 0.0988, 0.5651], ["O", 0.6769, 0.3456, 0.2036], ["O", 0.9408, 0.4468, 0.5484], ["O", 0.9984, 0.1687, 0.6092], ["Hf", 0.2408, 0.4639, 0.9326], ["O", 0.7178, 0.5191, 0.0727], ["O", 0.5937, 0.2541, 0.4178], ["Ga", 0.4444, 0.2998, 0.9116], ["O", 0.1902, 0.2018, 0.1922], ["O", 0.122, 0.9247, 0.5774], ["Ga", 0.7032, 0.3587, 0.0428], ["O", 0.3939, 0.0616, 0.009], ["O", 0.8201, 0.7179, 0.5125], ["O", 0.3673, 0.891, 0.4919], ["Hf", 0.4329, 0.1772, 0.4177], ["O", 0.9112, 0.4579, 0.9175], ["O", 0.9711, 0.7383, 0.8977], ["Hf", 0.6056, 0.1829, 0.6734], ["O", 0.7445, 0.6769, 0.2729]]}, "run_times": ["r²SCAN and HSE06 on the channel's crystal in our DFT code (8 atoms): 41 s on 16 vCPUs (AMD EPYC).", "melt, quench and vibrations of the glass with PET-MAD, 6 runs (108 atoms): 5,828 to 6,264 s each on 4 vCPUs (AMD EPYC).", "r²SCAN relaxation of the glass in our DFT code, 6 runs (108 atoms): 236 to 1,474 s each on 16 vCPUs (AMD EPYC, Intel Xeon).", "levels of the glass in our DFT code, once with HSE06 and twice with dielectric-dependent PBE0, 6 runs (108 atoms): 441 to 980 s each on 16 vCPUs (AMD EPYC, Intel Xeon).", "melt and quench of the insulator on the channel with PET-MAD, 10 runs (243 atoms): 698 to 1,610 s each on 16 vCPUs (AMD EPYC, Intel Xeon).", "r²SCAN relaxation of the stack in our DFT code, 10 runs (243 atoms): 259 to 1,030 s each on 16 vCPUs (AMD EPYC, Intel Xeon)."]}